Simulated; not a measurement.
{"formula": "BaSrSi2", "space_group": "Pmc2_1", "property": "orbital make-up of the electronic states", "method": {"name": "r²SCAN, with Löwdin's projections of the states", "program": "our DFT code", "known_error": "In our tests on 61 crystals, our DFT code and VASP agreed within 0.05 eV on a centre and 1 point on a share nine times in ten, but another choice of orbitals often changes a share by 10 to 60% of itself, and typically moves a centre by 0.1 eV, or by 0.3 for an early metal's d and 0.7 for a metal's p."}, "notes": ["Our DFT code projects the states on free atoms' orbitals, made orthogonal by Löwdin's method, and our own script averages over energy, so counts and shares are approximate.", "A shell's centre is the mean energy of the middle 80% of its filled states, over all its element's atoms, and its marks are the means around their 10% and 90% points. Its count includes its share of the bonds, so a formally empty shell has one too.", "Energies are from the Fermi level, and states are counted down to −17 eV. A shell may have gaps between its marks, so its centre is a mean and needn't be a level. Weight in a distant band can pull a mark far out, and the centre too.", "Densities of states are of both spins, and are converged to about 5%, except beside narrow peaks and in dips. Those at the Fermi level are averaged over about 0.1 eV, so beside a steep edge they take in its tail.", "The rest of the states lies in shells that aren't named, such as most elements' outer s, or in no orbital, as between the atoms. Most metals' empty p shells aren't projected on, so their neighbours' counts and shares take in part of that weight.", "The empty d shells of Ba and Sr are projected on for the shares, and not for the counts.", "The d shells of Ba and Sr are wide enough to take in part of the neighbours' states, so their weight at the Fermi level can be too high.", "These states are calculated without spin–orbit coupling, which would split Ba 5p."], "caution": "The crystal's structure or ground state is in some doubt; see the notes after the results.", "values": {"filled_shells": {"Ba 5p": {"electrons_per_atom": 6.0, "centre_eV": -13.97, "lower_mark_eV": -14.2, "upper_mark_eV": -13.4}, "Si 3p": {"electrons_per_atom": 3.6, "centre_eV": -2.44, "lower_mark_eV": -6.3, "upper_mark_eV": -0.8}}, "states_at_the_fermi_level_per_eV_per_atom": 0.2, "mean_states_per_eV_per_atom_in_ranges_from_the_fermi_level": {"−1.5 to 0 eV": 0.46, "−0.3 to 0 eV": 0.21, "0 to 0.3 eV": 0.3, "0 to 1.5 eV": 0.64}, "shares_at_the_fermi_level_percent": {"Ba 5d": 34, "Sr 4d": 28, "Si 3p": 24, "the rest": 14}, "states_at_the_fermi_level_per_eV_per_atom_of_its_element": {"Ba 5d": 0.27, "Sr 4d": 0.22, "Si 3p": 0.095}}, "structure": {"cell": {"a": 4.095, "b": 6.306, "c": 9.159}, "sites": [["Ba", "2a", 0, 0.1437, 0], ["Sr", "2b", 0.5, 0.3578, 0.3633], ["Si", "2a", 0, 0.3629, 0.651], ["Si", "2b", 0.5, 0.1548, 0.7059]], "relaxed_in": "r²SCAN", "starting_structure": "a calculated one from the Alexandria database"}, "ground_state": {"method": "r²SCAN", "program": "our DFT code", "energy_above_hull_meV_per_atom": 26, "magnetic_order": "none"}, "notes_on_the_results": {"notes": ["Within 1.5 eV of the Fermi level the density of states, per eV and atom and averaged over about 0.1 eV, is highest (1.01) at +0.45 eV. It stays above half of that from +0.28 to +1.48 eV. Within 1.5 eV of the Fermi level it is lowest (0.19) at −0.05 eV.", "The remaining notes are on the crystal's structure and ground state.", "Another structure of this formula, one from our own calculations in space group Pmmn, lies 25 meV per atom below the crystal."]}, "run_times": {"this_property": ["Our DFT code, r²SCAN single point with density of states, 2 runs (8 atoms, 216 k-points, 1,232-point k-mesh for the density of states): 32 to 34 s each on 16 vCPUs (AMD EPYC).", "Of these, the runs added for the analysis of the shells (methods run: r²SCAN) used 9.1 vCPU-minutes.", "Of these, the runs added for the analysis of the Fermi level (methods run: r²SCAN) used 8.5 vCPU-minutes.", "A calculation may also rest on runs that weren't added for it."]}}